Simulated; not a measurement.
{"material": "amorphous SiO₂/largely crystalline HfO₂ with an oxide layer of 75% Sc and 25% Sm", "family": "dipole layers between amorphous silica and largely crystalline hafnia", "design": {"dopant": "Sm", "codopant": "Sc", "share": 75}, "added_cations_1e14_per_cm2": {"Sc": 5.44, "Sm": 1.81}, "method": "Learned potentials made this structure. NEP89 quenched the two films, and PET-MAD relaxed them, and then, with every mass set to 25 u, melted the middle of the stack at 5000 K, held it at 3200 K for 4.5 ps, cooled it to 1400 K in 9 ps and then to 100 K, and relaxed it. r²SCAN in our DFT code at 500 eV (PAW, Γ point, dipole correction) then relaxed it for up to 12 steps, towards 0.12 eV/Å. Atoms tagged 0 stayed where the potentials put them, and those tagged 2 moved as one body. The undoped stacks' and crystalline oxides' values were calculated beforehand in our DFT code, with the same PAW files. A threshold shift is the vacuum step of a blank, which is the same stack with a layer of HfO₂, less this stack's. The learned potential is poor for open 4f shells, so it melted Y in place of Sm, and only the DFT relaxation tells the two apart. There Sm is trivalent, with its 4f electrons held in the core, so their levels are left out of the gap.", "check_against_measurements": "This method missed its check: for six elements, differences between mean shifts were 0.32 V off, where 0.25 was allowed and predicting no change gives 0.44. That supports a large change's direction, and not its size. The other quantities are unchecked. Measured with Sc alone, in other stacks: −0.05 V for a whole film of its oxide, with fixed charge taken out (Adachi et al., ECS Transactions 11(4), 157, 2007). No measured shift was compared for Sm.", "limits": "There is no silicon channel, gate metal or fixed charge, and the layer was put at the interface by hand. The potentials have no explicit long-range electrostatics. PET-MAD's energies favour large dipoles more than r²SCAN's do, so it probably exaggerates differences between layers. The slab's free faces can set its gap. The melt's height is fixed by an assumed volume for each oxide, which the added thickness mostly repeats.", "note": "This is one small glass. Its step scatters from glass to glass by 0.6 to 1.2 V, depending on the layer, so only the mean of many is a prediction. A state's shares are as our DFT code divides it among the atoms, and another division would give other shares.", "caution": "Some of these results are doubtful; see the notes after them.", "zero_of_the_shifts": "The blank only adds HfO₂ to HfO₂, which should shift nothing, yet its vacuum step lies 0.26 ± 0.05 V from that of the stack with no layer, for an unknown cause. So the zero of these shifts is unsure by about that much, and those from the blank were mostly more negative than the measured ones. This layer's mean shift is negative from the blank and positive from the stack with no layer, so the calculation doesn't show which way it moves a threshold.", "threshold_shift_of_all_cells_V": {"mean": -0.193, "standard_error": 0.064, "cells": 128, "mean_from_the_stack_with_no_layer": 0.072}, "r2SCAN": {"vacuum_step_hafnia_less_silica_eV": -1.244, "slab_gap_eV": 4.283, "highest_filled_state_shares": {"Si": 0.01, "O": 0.93, "Hf": 0.01, "Sc": 0.03, "Sm": 0.02}, "lowest_empty_state_shares": {"Si": 0.01, "O": 0.27, "Hf": 0.16, "Sc": 0.56, "Sm": 0.0}, "threshold_shift_V": -0.004, "largest_force_left_eV_per_angstrom": 0.119, "dopants": {"Sc": {"effective_coordination_number": 4.9, "oxygen_bond_angstrom": 2.093, "share_of_its_oxygens_on_Si": 0.44, "share_of_its_oxygens_on_Hf": 0.6}, "Sm": {"effective_coordination_number": 5.04, "oxygen_bond_angstrom": 2.303, "share_of_its_oxygens_on_Si": 0.42, "share_of_its_oxygens_on_Hf": 0.58}}, "Si_O_Si_bridges": 41, "oxygens_on_one_Si": 14, "O_O_bonds": 0}, "structure_from_the_learned_potentials": {"cell_angstrom": [10.5, 10.5, 29.0], "elements": "Si O O O O O O Si O Si O O Si O Si Si O O O O O O O Si O Si Si Si O Si O O Si O Si O O O Si Si O O O O O O Si Si O O O O O O Si Si O O O O O Si Si O O O O Si O Si O Si Hf O O Hf O O Hf Hf Hf O O Hf O O Hf O O O O O O Hf Hf O O Hf O O O O O O O O Hf O O Hf O O Hf Hf O O Hf O O O O O O Hf O Hf O O O Hf O O O Hf Hf Hf Hf O O O O O Hf Hf O O O O Sc Sc Sm O Sc O Sm Sc O O O Sc O O O Sc", "tags": "11101010101011101001100101010110001111101001011000011100110100110100000121111222111222112121221211121112111222122122121122212111121221212121222211111111111111111111", "positions_angstrom": [[6.165, 7.015, 14.003], [2.458, 10.468, 11.69], [9.145, 4.027, 12.812], [4.388, 4.452, 6.292], [0.671, 8.564, 11.961], [7.135, 4.186, 6.225], [0.812, 2.464, 12.274], [8.097, 5.47, 6.6], [6.757, 3.056, 12.567], [2.338, 1.19, 6.036], [6.534, 1.203, 10.018], [5.652, 2.505, 7.669], [5.669, 7.62, 9.861], [6.956, 6.654, 10.068], [0.715, 2.592, 16.157], [0.326, 8.301, 8.661], [8.708, 7.894, 12.264], [5.387, 7.601, 8.27], [7.51, 8.94, 7.203], [7.588, 10.346, 12.146], [3.437, 7.909, 13.156], [2.685, 3.723, 8.004], [7.8, 0.941, 7.794], [0.095, 1.92, 10.898], [9.202, 10.196, 5.648], [6.376, 10.47, 11.084], [0.176, 9.542, 5.979], [8.101, 3.346, 11.744], [9.549, 5.746, 5.9], [3.588, 1.115, 11.389], [0.035, 6.047, 11.426], [5.148, 8.707, 6.008], [6.307, 1.23, 8.441], [0.181, 9.492, 7.593], [1.268, 9.655, 10.936], [3.438, 2.139, 12.641], [9.706, 8.028, 9.807], [4.326, 7.167, 10.68], [7.323, 5.268, 9.324], [5.132, 10.328, 6.264], [0.231, 1.114, 15.649], [1.743, 5.409, 6.064], [5.978, 4.854, 8.506], [9.019, 2.221, 10.993], [0.517, 6.892, 7.871], [3.369, 1.786, 9.896], [3.878, 6.7, 12.192], [0.481, 6.482, 6.297], [0.49, 7.967, 5.511], [2.345, 2.781, 5.579], [3.814, 0.568, 5.719], [6.185, 9.072, 10.322], [1.614, 8.859, 9.558], [1.852, 2.949, 15.025], [2.765, 4.144, 6.434], [6.256, 7.944, 6.939], [7.72, 4.286, 10.491], [2.974, 5.348, 12.332], [8.501, 5.274, 8.176], [4.957, 0.351, 11.734], [6.557, 0.323, 5.601], [7.849, 10.387, 6.532], [8.104, 9.133, 13.133], [0.172, 0.315, 10.672], [1.267, 0.123, 5.407], [0.903, 2.596, 9.624], [5.297, 0.058, 7.89], [2.272, 2.344, 8.75], [1.971, 1.234, 7.62], [5.749, 4.013, 7.115], [7.004, 6.656, 6.32], [10.005, 7.552, 11.366], [9.938, 2.228, 23.158], [9.729, 0.471, 19.865], [9.539, 9.603, 17.712], [0.366, 5.731, 19.51], [1.576, 9.158, 17.833], [3.54, 3.977, 23.585], [2.097, 7.476, 22.063], [4.688, 5.725, 23.151], [3.141, 3.997, 18.304], [7.066, 9.248, 17.981], [2.015, 7.295, 15.883], [9.936, 5.727, 23.167], [5.938, 5.726, 21.566], [5.98, 0.475, 23.532], [0.396, 2.201, 19.489], [1.856, 3.934, 19.904], [8.788, 7.479, 23.593], [9.768, 7.578, 19.501], [8.791, 0.484, 23.593], [1.788, 0.552, 19.778], [8.789, 3.976, 23.588], [4.687, 9.223, 23.157], [0.455, 9.297, 19.456], [0.687, 9.221, 21.581], [4.775, 4.1, 15.114], [8.336, 3.841, 18.087], [9.448, 2.112, 17.985], [0.731, 3.979, 23.531], [4.52, 7.525, 19.449], [4.554, 4.009, 19.756], [9.839, 3.962, 19.684], [3.215, 9.224, 21.769], [7.096, 7.465, 19.941], [9.496, 5.679, 17.881], [3.408, 8.451, 15.114], [8.467, 2.229, 21.769], [0.731, 0.478, 23.531], [7.353, 7.478, 22.06], [7.54, 4.044, 16.253], [3.54, 7.476, 23.584], [9.938, 9.227, 23.168], [5.705, 5.792, 19.429], [8.466, 9.23, 21.782], [3.212, 5.726, 21.768], [8.24, 0.51, 18.451], [0.694, 2.226, 21.576], [6.952, 2.082, 18.045], [4.571, 0.283, 19.33], [0.686, 5.73, 21.579], [3.218, 2.225, 21.774], [5.981, 3.982, 23.532], [5.536, 2.153, 19.427], [3.54, 0.474, 23.588], [5.718, 9.136, 19.484], [4.139, 2.337, 17.886], [1.518, 2.487, 17.634], [0.058, 5.572, 14.332], [7.354, 0.479, 22.065], [1.783, 7.452, 19.885], [8.465, 5.729, 21.778], [5.98, 7.472, 23.527], [8.384, 7.57, 18.032], [7.351, 3.979, 22.059], [0.401, 6.062, 16.215], [4.686, 2.226, 23.164], [4.326, 5.561, 17.738], [5.94, 2.232, 21.581], [7.097, 4.09, 19.749], [0.73, 7.478, 23.541], [5.941, 9.222, 21.574], [2.102, 3.975, 22.059], [2.103, 0.475, 22.06], [9.088, 9.619, 14.311], [6.925, 6.111, 17.815], [10.202, 3.878, 16.184], [9.618, 7.577, 16.263], [10.339, 9.552, 15.836], [2.938, 7.476, 18.084], [4.798, 3.864, 13.109], [4.02, 8.94, 17.057], [8.68, 4.549, 14.668], [7.264, 5.977, 14.556], [3.042, 0.362, 17.731], [0.74, 4.734, 12.638], [6.685, 8.494, 13.666], [5.388, 6.196, 12.786], [2.524, 10.258, 14.971], [1.869, 1.398, 13.843], [7.0, 0.44, 20.021], [1.645, 5.607, 17.88], [5.114, 7.148, 15.237], [5.826, 5.281, 16.149]]}, "structure_after_r2SCAN": {"cell_angstrom": [10.5, 10.5, 29.0], "elements": "Si O O O O O O Si O Si O O Si O Si Si O O O O O O O Si O Si Si Si O Si O O Si O Si O O O Si Si O O O O O O Si Si O O O O O O Si Si O O O O O Si Si O O O O Si O Si O Si Hf O O Hf O O Hf Hf Hf O O Hf O O Hf O O O O O O Hf Hf O O Hf O O O O O O O O Hf O O Hf O O Hf Hf O O Hf O O O O O O Hf O Hf O O O Hf O O O Hf Hf Hf Hf O O O O O Hf Hf O O O O Sc Sc Sm O Sc O Sm Sc O O O Sc O O O Sc", "tags": "11101010101011101001100101010110001111101001011000011100110100110100000121111222111222112121221211121112111222122122121122212111121221212121222211111111111111111111", "positions_angstrom": [[6.118, 7.145, 13.87], [2.442, 10.456, 11.65], [9.214, 4.031, 12.681], [4.388, 4.452, 6.292], [0.624, 8.586, 11.937], [7.135, 4.186, 6.225], [0.771, 2.443, 12.174], [8.097, 5.47, 6.6], [6.863, 3.048, 12.626], [2.338, 1.19, 6.036], [6.498, 1.229, 10.017], [5.652, 2.505, 7.669], [5.661, 7.637, 9.849], [6.94, 6.66, 10.069], [0.609, 2.775, 15.964], [0.326, 8.301, 8.661], [8.67, 7.914, 12.219], [5.387, 7.601, 8.27], [7.51, 8.94, 7.203], [7.62, 10.41, 12.076], [3.35, 7.992, 13.005], [2.685, 3.723, 8.004], [7.8, 0.941, 7.794], [0.07, 1.906, 10.802], [9.202, 10.196, 5.648], [6.364, 10.49, 11.072], [0.176, 9.542, 5.979], [8.132, 3.324, 11.686], [9.549, 5.746, 5.9], [3.567, 1.103, 11.381], [0.01, 6.075, 11.331], [5.148, 8.707, 6.008], [6.307, 1.23, 8.441], [0.181, 9.492, 7.593], [1.254, 9.645, 10.902], [3.389, 2.136, 12.616], [9.674, 8.077, 9.777], [4.264, 7.21, 10.572], [7.318, 5.28, 9.317], [5.132, 10.328, 6.264], [0.205, 1.264, 15.503], [1.743, 5.409, 6.064], [5.978, 4.854, 8.506], [8.994, 2.203, 10.874], [0.517, 6.892, 7.871], [3.36, 1.792, 9.895], [3.811, 6.766, 12.08], [0.481, 6.482, 6.297], [0.49, 7.967, 5.511], [2.345, 2.781, 5.579], [3.814, 0.568, 5.719], [6.169, 9.085, 10.328], [1.627, 8.819, 9.551], [1.704, 3.153, 14.795], [2.765, 4.144, 6.434], [6.256, 7.944, 6.939], [7.651, 4.273, 10.481], [2.921, 5.411, 12.222], [8.501, 5.274, 8.176], [4.95, 0.367, 11.742], [6.557, 0.323, 5.601], [7.849, 10.387, 6.532], [8.13, 9.201, 13.067], [0.174, 0.305, 10.58], [1.267, 0.123, 5.407], [0.882, 2.616, 9.565], [5.297, 0.058, 7.89], [2.272, 2.344, 8.75], [1.971, 1.234, 7.62], [5.749, 4.013, 7.115], [7.004, 6.656, 6.32], [9.969, 7.573, 11.326], [9.776, 2.396, 22.935], [9.574, 0.635, 19.667], [9.417, 9.759, 17.53], [0.219, 5.888, 19.295], [1.392, 9.273, 17.558], [3.378, 4.144, 23.362], [1.936, 7.643, 21.84], [4.526, 5.893, 22.928], [3.023, 4.176, 18.118], [6.941, 9.404, 17.76], [1.91, 7.404, 15.676], [9.774, 5.895, 22.944], [5.776, 5.894, 21.343], [5.818, 0.642, 23.31], [0.254, 2.366, 19.276], [1.704, 4.097, 19.697], [8.626, 7.646, 23.371], [9.626, 7.738, 19.292], [8.63, 0.652, 23.37], [1.633, 0.704, 19.523], [8.627, 4.144, 23.366], [4.525, 9.39, 22.934], [0.307, 9.464, 19.228], [0.526, 9.388, 21.359], [4.632, 4.22, 15.014], [8.203, 3.988, 17.894], [9.332, 2.261, 17.767], [0.569, 4.146, 23.308], [4.376, 7.686, 19.275], [4.404, 4.184, 19.574], [9.689, 4.118, 19.473], [3.054, 9.392, 21.546], [6.953, 7.636, 19.718], [9.365, 5.832, 17.675], [3.32, 8.533, 14.954], [8.305, 2.396, 21.546], [0.57, 0.645, 23.308], [7.191, 7.645, 21.837], [7.422, 4.165, 16.061], [3.378, 7.643, 23.361], [9.777, 9.394, 22.946], [5.571, 5.965, 19.229], [8.304, 9.397, 21.559], [3.05, 5.893, 21.545], [8.11, 0.67, 18.241], [0.532, 2.394, 21.353], [6.833, 2.251, 17.846], [4.441, 0.453, 19.09], [0.524, 5.898, 21.357], [3.056, 2.392, 21.552], [5.819, 4.15, 23.309], [5.404, 2.325, 19.21], [3.378, 0.641, 23.365], [5.575, 9.303, 19.252], [4.044, 2.548, 17.665], [1.407, 2.706, 17.432], [-0.064, 5.71, 14.152], [7.192, 0.646, 21.842], [1.634, 7.625, 19.663], [8.303, 5.896, 21.556], [5.818, 7.64, 23.304], [8.259, 7.727, 17.82], [7.189, 4.146, 21.837], [0.28, 6.198, 16.017], [4.525, 2.393, 22.941], [4.199, 5.743, 17.549], [5.779, 2.4, 21.358], [6.946, 4.245, 19.546], [0.568, 7.645, 23.318], [5.779, 9.389, 21.352], [1.94, 4.143, 21.836], [1.941, 0.642, 21.838], [9.163, 9.718, 14.174], [6.813, 6.243, 17.624], [10.066, 4.027, 15.999], [9.547, 7.737, 16.097], [10.405, 9.644, 15.745], [2.821, 7.596, 17.908], [4.801, 3.897, 12.981], [3.924, 9.033, 16.886], [8.572, 4.614, 14.474], [7.191, 6.078, 14.403], [2.904, 0.54, 17.428], [0.731, 4.775, 12.558], [6.688, 8.623, 13.618], [5.338, 6.326, 12.664], [2.37, 10.32, 14.86], [1.736, 1.482, 13.743], [6.852, 0.598, 19.796], [1.523, 5.764, 17.682], [5.042, 7.271, 15.082], [5.73, 5.414, 15.991]]}, "notes_on_the_results": {"known_limit": "Where our DFT code holds a lanthanide's 4f shell in the core, it uses pslibrary's PAW files with an added f projector. That projector was set by agreement with VASP, so a repeat in VASP isn't wholly independent. "}, "run_times": ["melt and quench of 2 cells with the learned potential PET-MAD, 64 runs (164 atoms): 2,531 to 5,647 s each on 4 vCPUs (AMD EPYC, Intel Xeon).", "r²SCAN relaxation in our DFT code, 128 runs (164 atoms): 131 to 772 s each on 16 vCPUs (AMD EPYC, Intel Xeon).", "HSE06 single point in our DFT code, 4 runs (164 atoms): 539 to 1,003 s each on 16 vCPUs (AMD EPYC, Intel Xeon)."]}